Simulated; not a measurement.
{"formula": "BaMg2MnSe4", "space_group": "Cmcm", "property": "magnetic ground state among collinear orders", "method": {"name": "r²SCAN+rVV10", "program": "dft", "known_error": "On insulators without a U in our tests, it told rightly whether a magnet has a net moment or is an antiferromagnet in 124 of 135, missed measured ordered moments by 0.4 μB on average, and gave an order to 9 of 22 that really have none. Its competing phases and elements may have used any of our builds. Put on one zero, their energies agreed within 0.13 meV per atom in nine of ten, but about one magnetic run in fifty ended in another state."}, "notes": ["The moments are spins alone, and a site's is that within a sphere whose radius is about 0.4 of its atom's shortest bond.", "A label such as Se3 counts that element's sites, in the structure's order.", "Without a U, the gap in r²SCAN+rVV10 of a compound with moments on an open d shell can be several times too narrow."], "caution": "Some of these results are doubtful; see the notes after them.", "structure": {"cell": {"a": 4.092, "b": 13.781, "c": 13.846}, "sites": [["Ba", "4c", 0, 0.1216, 0.25], ["Mg", "8f", 0, 0.3746, 0.0499], ["Mn", "4c", 0, 0.8447, 0.25], ["Se", "4a", 0, 0, 0], ["Se", "4c", 0, 0.4431, 0.25], ["Se", "8f", 0, 0.2594, 0.607]], "relaxed_in": "r²SCAN+rVV10", "starting_structure": "a calculated one from the Alexandria database"}, "values": {"magnetic_order": "antiferromagnetic", "kind_of_order_is_decided_in_this_method": true, "net_moment_μB_per_formula_unit": 0.0, "site_moments_μB": {"Mn": [4.07, -4.07], "Se3": [0.04, -0.04]}, "list_of_orders": [{"order": "the ground state's order (spins opposed in all of the Mn–Mn pairs at 4.11 Å, half at 7.20 Å and half at 7.66 Å)", "energy_meV_per_magnetic_atom": -72}, {"order": "spins opposed in none of the Mn–Mn pairs at 4.11 Å, all at 7.20 Å and all at 7.66 Å", "energy_meV_per_magnetic_atom": -12.9}, {"order": "spins opposed in none of the Mn–Mn pairs at 4.11 Å, none at 7.20 Å and all at 7.66 Å", "energy_meV_per_magnetic_atom": -11.0}, {"order": "spins opposed in none of the Mn–Mn pairs at 4.11 Å, all at 7.20 Å and half at 7.66 Å", "energy_meV_per_magnetic_atom": -8.9}, {"order": "parallel spins", "energy_meV_per_magnetic_atom": 0}]}, "ground_state": {"method": "r²SCAN+rVV10", "program": "dft", "energy_above_hull_meV_per_atom": 83}, "notes_on_the_results": {"notes": ["By their coarse meshes of k-points, the list's energies can be several meV off.", "Spins are opposed in all of the Mn–Mn pairs at 4.09 Å. The spins form (110) layers 1.2 to 2.7 Å apart, two up and two down.", "This is the lowest state found from seven collinear starts. The list's distances and energies, per Mn, are from rougher runs with fewer k-points, on the structure relaxed from parallel spins. With the two compared states relaxed and with the full k-points, this state lies 75 meV per Mn below parallel spins. The list leaves out further states, from −5.4 up."]}}